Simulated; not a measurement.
{"formula": "K5H3Br2", "space_group": "C2/m", "property": "orbital make-up of the electronic states", "method": {"name": "r²SCAN+rVV10, with Löwdin's projections of the states", "program": "our DFT code", "known_error": "In our tests on 61 crystals, our DFT code and VASP agreed within 0.05 eV on a centre and 1 point on a share nine times in ten, but another choice of orbitals often changes a share by 10 to 60% of itself, and typically moves a centre by 0.1 eV, or by 0.3 for an early metal's d and 0.7 for a metal's p."}, "notes": ["Our DFT code projects the states on free atoms' orbitals, made orthogonal by Löwdin's method, and our own script averages over energy, so counts and shares are approximate.", "A shell's centre is the mean energy of the middle 80% of its filled states, over all its element's atoms, and its marks are the means around their 10% and 90% points. Its count includes its share of the bonds, so a formally empty shell has one too.", "Energies are from the valence-band top, and states are counted down to −12 eV, or −17 for K 3p and Br 4p. A shell may have gaps between its marks, so its centre is a mean and needn't be a level. Weight in a distant band can pull a mark far out, and the centre too.", "The shares of the highest filled and the lowest empty state are means over any states that are degenerate with them. Those within 0.3 eV can differ, since a flatter band nearby can outweigh that state.", "These states are calculated without spin–orbit coupling, which would split Br 4p.", "The remaining notes are on the crystal's structure and ground state.", "The gap in r²SCAN+rVV10 is typically 20 to 30% too narrow, by our tests."], "caution": "Some of these results are doubtful; see the notes after them.", "values": {"filled_shells": {"K 3p": {"electrons_per_atom": 6.0, "centre_eV": -13.04, "lower_mark_eV": -13.3, "upper_mark_eV": -12.8}, "H 1s": {"electrons_per_atom": 1.6, "centre_eV": -0.33, "lower_mark_eV": -0.8, "upper_mark_eV": -0.1}, "Br 4p": {"electrons_per_atom": 5.8, "centre_eV": -2.4, "lower_mark_eV": -2.7, "upper_mark_eV": -2.1}}, "shares_within_0.3_eV_of_the_valence_band_top_percent": {"H 1s": 87, "Br 4p": 1, "the rest": 12}, "shares_within_0.3_eV_of_the_conduction_band_bottom_percent": {"H 1s": 3, "Br 4p": 1, "the rest": 96}, "shares_of_the_highest_filled_state_percent": {"H 1s": 92, "the rest": 8}, "shares_of_the_lowest_empty_state_percent": {"H 1s": 3, "the rest": 97}}, "structure": {"cell": {"a": 14.731, "b": 4.292, "c": 10.59, "beta": 124.72}, "sites": [["K", "2a", 0, 0, 0], ["K", "4i", 0.0817, 0, 0.4086], ["K", "4i", 0.3083, 0, 0.182], ["H", "2d", 0, 0.5, 0.5], ["H", "4i", 0.1142, 0, 0.8764], ["Br", "4i", 0.3256, 0, 0.733]], "relaxed_in": "r²SCAN+rVV10", "starting_structure": "a calculated one from the Alexandria database"}, "ground_state": {"method": "r²SCAN+rVV10", "program": "our DFT code", "energy_above_hull_meV_per_atom": 17, "magnetic_order": "none"}, "notes_on_the_results": {"notes": ["The highest energy at which K 3p holds most of the states is −12.76 eV, and the next band begins 9.80 eV above that.", "The rest of the states lies in shells that aren't named, such as most elements' outer s, or in no orbital, as between the atoms. At the conduction-band bottom it is so large that the named shells are a poor description. Most metals' empty p shells aren't projected on, so their neighbours' counts and shares take in part of that weight."]}, "run_times": {"this_property": ["Our DFT code, r²SCAN+rVV10 single point with density of states (10 atoms, 7×7×7 k-mesh, 14×14×14 k-mesh for the density of states): 1.7 min on 16 vCPUs (Intel Xeon)."]}}